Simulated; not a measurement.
{"formula": "B4C", "space_group": "R-3m", "property": "the band gap in the modified Becke–Johnson potential, a semilocal stand-in for a hybrid", "method": {"name": "the mBJ potential, starting from the crystal as relaxed in r²SCAN", "program": "VASP 6.6.1", "run_in": "mBJ", "in_general": "Tran and Blaha's potential (2009) is made for gaps. It is self-consistent on the ground state's structure and magnetic order, without spin–orbit coupling. In our tests against measured gaps, it erred by 0.2 eV without bias for 29 common s–p semiconductors, where r²SCAN was 0.55 too low. mBJ averaged 0.7 too low for wide-gap insulators, 0.4 for empty d shells and 1.3 for copper(I). Open d shells can be far off. VASP gives the potential and its levels, and our own scripts find the band edges.", "caveats": ["The authors of mBJ fitted its two parameters to the measured band gaps of 23 solids, and this crystal may have been among them.", "This is the ideal B₁₂(CCC) structure that was first published. Real boron carbide has mostly B₁₁C icosahedra and C–B–C chains, and a model of that is calculated apart."]}, "structure": {"cell": {"a": 5.632, "c": 12.076}, "sites": [["B", "18h", 0.1079, 0.8921, 0.3861], ["B", "18h", 0.166, 0.834, 0.1404], ["C", "3a", 0, 0, 0], ["C", "6c", 0, 0, 0.1098]], "relaxed_in": "r²SCAN", "starting_structure": "a calculated one from the Materials Project"}, "values": {"band_gap_in_mBJ_in_eV": 2.13, "excess_of_the_least_direct_gap_over_the_band_gap_in_mBJ_in_eV": 0.03}, "notes_on_the_results": {"notes": ["Band gap in mBJ, by VASP, on the structure that r²SCAN gave: 2.13 eV, indirect, from a point near k = (0.33, 0, 0.29) to a point near k = (0.53, 0, 0.25). At their nearest, the two edges' k-points lie 0.26 Å⁻¹ apart. The least direct gap is 2.16 eV, at the zone-boundary point k = (0.5, 0, 0.5). Here k is in the reciprocal axes of the conventional cell.", "The potential's strength c, which follows from the cell's mean of |∇ρ|/ρ, is 1.16. Becke and Johnson's own potential has c = 1.", "Band gap in r²SCAN itself, by our DFT code in the ground state: 1.79 eV, indirect, from a point near k = (0.33, 0, 0.29) to a point near k = (0.54, 0, 0.17)."]}, "run_times": {"this_calculation": ["VASP, mBJ ground state and band-edge search (15 atoms, 80 k-points): 59 s on 16 vCPUs (AMD EPYC)."]}}